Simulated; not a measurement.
{"material": "amorphous SiO₂/largely crystalline HfO₂ with an oxide layer of 50% Bi and 50% Sc, at 3.6×10¹⁴ cations/cm²", "family": "thinner and thicker dipole layers between amorphous silica and largely crystalline hafnia", "design": {"dopant": "Sc", "codopant": "Bi", "share": 50, "cations": 4}, "added_cations_1e14_per_cm2": {"Bi": 1.81, "Sc": 1.81}, "method": "Learned potentials made this structure. NEP89 quenched the two films, and PET-MAD relaxed them, and then, with every mass set to 25 u, melted the middle of the stack at 5000 K, held it at 3200 K for 4.5 ps, cooled it to 1400 K in 9 ps and then to 100 K, and relaxed it. r²SCAN at 500 eV (PAW, Γ point, dipole correction) then relaxed it for up to 12 steps, towards 0.12 eV/Å. Atoms tagged 0 stayed where the potentials put them, and those tagged 2 moved as one body. The undoped stacks' and crystalline oxides' values were calculated beforehand in the DFT code, with the same PAW files. A threshold shift is the vacuum step of a blank, which is the same stack with a layer of HfO₂, less this stack's. The blank's layer has as many cations as this one. What HSE06 adds to the blank is taken from a blank with eight. No cell was tested for whether bonds still join the silica to the hafnia.", "check_against_measurements": "At this dose the method failed its check. With La, Al and Y, mean shifts from the blank were 0.165 V off, where predicting no shift gives 0.166, though the three came out in the measured order. From the stack with no layer, which wasn't the check's zero, they were 0.05 V off. The measured values were interpolated or scaled from other doses, and the other elements and quantities are unchecked at this one. No measured shift was compared for Bi. Measured with Sc alone, in other stacks: −0.05 V for a whole film of its oxide, with fixed charge taken out (Adachi et al., ECS Transactions 11(4), 157, 2007).", "limits": "There is no silicon channel, gate metal or fixed charge, and the layer was put at the interface by hand. The potentials have no explicit long-range electrostatics. PET-MAD's energies favour large dipoles more than r²SCAN's do, so it probably exaggerates differences between layers. The slab's free faces can set its gap. The melt's height is fixed by an assumed volume for each oxide, which the added thickness mostly repeats.", "note": "This is one small glass. Its step scatters from glass to glass by 0.6 to 1.2 V, depending on the layer, so only the mean of many is a prediction. A state's shares are as the DFT code divides it among the atoms, and another division would give other shares.", "zero_of_the_shifts": "The blank only adds HfO₂ to HfO₂, which should shift nothing, yet its vacuum step lies 0.21 ± 0.05 V from that of the stack with no layer, for an unknown cause. So the zero of these shifts is unsure by about that much, and those from the blank were mostly more negative than the measured ones.", "threshold_shift_of_all_cells_V": {"mean": -0.332, "standard_error": 0.062, "cells": 126, "mean_from_the_stack_with_no_layer": -0.119}, "r2SCAN": {"vacuum_step_hafnia_less_silica_eV": -2.251, "slab_gap_eV": 3.506, "highest_filled_state_shares": {"Si": 0.02, "O": 0.96, "Hf": 0.01, "Sc": 0.0, "Bi": 0.01}, "lowest_empty_state_shares": {"Si": 0.0, "O": 0.39, "Hf": 0.61, "Sc": 0.0, "Bi": 0.0}, "threshold_shift_V": 0.93, "largest_force_left_eV_per_angstrom": 0.092, "dopants": {"Bi": {"effective_coordination_number": 3.21, "oxygen_bond_angstrom": 2.132, "share_of_its_oxygens_on_Si": 0.71, "share_of_its_oxygens_on_Hf": 0.29}, "Sc": {"effective_coordination_number": 4.01, "oxygen_bond_angstrom": 2.023, "share_of_its_oxygens_on_Si": 0.62, "share_of_its_oxygens_on_Hf": 0.62}}, "Si_O_Si_bridges": 38, "oxygens_on_one_Si": 22, "O_O_bonds": 0}, "structure_from_the_learned_potentials": {"cell_angstrom": [10.5, 10.5, 28.0], "elements": "Si Si O O O O Si Si O Si Si Si O O Si O O O O O Si Si Si O Si Si O O Si Si O Si O O O O O Si Si O O O O O O O O O O O Si O Si O O O Si O O O Si O O O O O O O O Si Si O O O O O Hf Hf Hf O O O Hf O O O O O Hf O Hf O Hf O O O O Hf O O Hf O Hf Hf Hf O O Hf Hf O Hf O O O O O Hf O O O O O Hf Hf Hf O Hf O Hf O O O O O O Hf O O O O O Hf O Hf Sc O Sc O O Bi O O Bi O", "tags": "1110111010001000001010101001111100010000111001100100101001011110011001011121111112121222212121211222122211121122221211122121211222111122222211211111111111", "positions_angstrom": [[4.26, 0.991, 12.735], [8.157, 1.014, 9.22], [2.076, 5.733, 9.621], [2.651, 1.291, 7.257], [6.202, 6.02, 18.845], [7.133, 6.103, 15.944], [1.959, 4.262, 14.384], [8.625, 1.405, 6.147], [1.869, 7.739, 12.285], [2.862, 2.906, 7.187], [1.826, 6.92, 8.54], [10.411, 3.842, 6.098], [5.256, 10.277, 13.193], [6.499, 3.457, 7.421], [7.624, 4.631, 7.465], [4.256, 3.054, 6.266], [7.015, 5.874, 6.641], [8.949, 10.359, 5.725], [0.779, 7.706, 17.092], [7.37, 8.236, 5.599], [1.181, 8.641, 11.064], [3.783, 0.12, 7.294], [2.668, 4.269, 10.012], [3.461, 9.398, 6.263], [8.762, 9.455, 11.039], [7.291, 8.768, 8.805], [8.755, 1.414, 7.791], [6.958, 8.496, 13.898], [7.42, 8.846, 17.666], [7.865, 3.954, 10.351], [1.94, 2.813, 15.251], [6.829, 10.031, 13.413], [2.096, 7.242, 5.394], [6.136, 8.044, 7.915], [7.091, 1.838, 5.661], [10.016, 0.21, 14.612], [9.135, 4.276, 7.01], [0.604, 6.722, 5.881], [6.324, 7.329, 6.452], [3.176, 3.6, 8.646], [10.152, 8.815, 11.571], [4.436, 8.76, 10.864], [9.325, 4.144, 11.027], [7.843, 4.937, 9.028], [9.776, 2.42, 5.516], [7.868, 8.303, 10.257], [1.274, 8.061, 9.543], [1.421, 3.504, 6.681], [3.222, 7.095, 7.717], [6.689, 4.263, 11.367], [3.409, 7.758, 6.239], [8.639, 8.682, 7.846], [8.658, 0.23, 15.47], [4.869, 7.239, 5.73], [2.05, 9.995, 10.887], [10.0, 7.893, 5.616], [8.78, 8.806, 6.198], [4.194, 0.897, 11.078], [7.026, 10.352, 9.053], [7.683, 2.356, 9.943], [7.244, 5.732, 17.498], [5.078, 2.313, 13.13], [1.6, 3.292, 10.682], [5.224, 0.85, 7.07], [3.758, 9.966, 8.755], [3.678, 2.478, 18.811], [3.952, 4.563, 10.939], [0.204, 5.249, 5.261], [0.657, 6.54, 7.499], [3.613, 10.065, 10.367], [5.748, 2.313, 6.549], [9.272, 0.217, 10.114], [8.878, 2.394, 18.914], [3.58, 6.007, 18.878], [7.899, 2.474, 22.734], [6.143, 1.056, 17.119], [5.084, 4.155, 12.537], [4.805, 0.766, 18.515], [2.081, 5.925, 17.353], [3.35, 0.734, 17.006], [8.129, 9.391, 16.264], [2.649, 5.978, 22.727], [4.718, 7.75, 18.517], [10.341, 2.476, 22.677], [0.85, 4.175, 17.215], [7.901, 5.972, 22.729], [2.643, 9.477, 22.731], [10.295, 7.729, 20.72], [9.046, 7.725, 22.306], [3.997, 7.672, 14.092], [6.459, 9.473, 21.206], [8.844, 9.555, 18.572], [9.047, 0.722, 22.308], [0.643, 5.984, 19.038], [7.572, 4.22, 20.917], [8.165, 7.295, 17.957], [0.947, 2.395, 19.046], [3.793, 0.724, 22.307], [5.045, 0.723, 20.722], [7.574, 0.721, 20.92], [10.024, 0.747, 18.516], [5.046, 7.722, 20.72], [3.793, 7.726, 22.304], [3.795, 4.225, 22.308], [10.076, 7.848, 18.624], [3.71, 9.472, 18.782], [0.898, 0.741, 17.02], [1.21, 5.978, 21.2], [5.913, 7.208, 14.853], [5.752, 5.813, 13.463], [6.459, 5.972, 21.205], [7.573, 7.725, 20.918], [5.045, 4.224, 20.723], [10.296, 0.724, 20.721], [6.36, 9.35, 18.957], [10.342, 5.977, 22.674], [2.235, 2.522, 17.313], [8.828, 1.349, 16.682], [0.89, 9.497, 19.015], [2.323, 7.729, 20.912], [2.324, 0.728, 20.915], [1.814, 5.727, 15.258], [6.458, 2.47, 21.207], [4.71, 4.256, 18.602], [1.207, 9.478, 21.201], [6.19, 4.213, 17.197], [7.328, 2.548, 17.54], [10.337, 9.478, 22.676], [1.21, 2.477, 21.203], [2.648, 2.477, 22.732], [6.159, 2.519, 19.169], [3.316, 4.485, 13.578], [8.498, 4.731, 17.816], [5.964, 8.181, 16.92], [5.084, 9.473, 22.674], [9.046, 4.222, 22.304], [5.09, 2.473, 22.68], [5.092, 5.977, 22.68], [7.894, 9.474, 22.739], [2.324, 4.227, 20.917], [3.295, 7.643, 16.969], [10.124, 4.06, 18.705], [10.296, 4.223, 20.718], [2.212, 9.478, 17.307], [1.422, 0.757, 14.766], [3.359, 4.28, 17.076], [2.102, 7.648, 14.453], [2.78, 0.863, 13.348], [7.429, 0.605, 14.475], [0.082, 2.831, 11.968], [1.968, 9.398, 15.29], [7.799, 10.14, 12.121], [4.006, 7.064, 11.95], [0.646, 4.208, 13.434]]}, "structure_after_r2SCAN": {"cell_angstrom": [10.5, 10.5, 28.0], "elements": "Si Si O O O O Si Si O Si Si Si O O Si O O O O O Si Si Si O Si Si O O Si Si O Si O O O O O Si Si O O O O O O O O O O O Si O Si O O O Si O O O Si O O O O O O O O Si Si O O O O O Hf Hf Hf O O O Hf O O O O O Hf O Hf O Hf O O O O Hf O O Hf O Hf Hf Hf O O Hf Hf O Hf O O O O O Hf O O O O O Hf Hf Hf O Hf O Hf O O O O O O Hf O O O O O Hf O Hf Sc O Sc O O Bi O O Bi O", "tags": "1110111010001000001010101001111100010000111001100100101001011110011001011121111112121222212121211222122211121122221211122121211222111122222211211111111111", "positions_angstrom": [[4.349, 0.987, 12.715], [8.182, 0.996, 9.222], [2.09, 5.738, 9.626], [2.651, 1.291, 7.257], [6.319, 6.001, 18.851], [7.221, 6.104, 15.95], [2.044, 4.245, 14.383], [8.625, 1.405, 6.147], [1.925, 7.72, 12.295], [2.862, 2.906, 7.187], [1.826, 6.92, 8.54], [10.411, 3.842, 6.098], [5.345, 10.272, 13.173], [6.499, 3.457, 7.421], [7.624, 4.631, 7.465], [4.256, 3.054, 6.266], [7.015, 5.874, 6.641], [8.949, 10.359, 5.725], [0.895, 7.676, 17.096], [7.37, 8.236, 5.599], [1.228, 8.622, 11.072], [3.783, 0.12, 7.294], [2.731, 4.297, 10.018], [3.461, 9.398, 6.263], [8.809, 9.428, 11.024], [7.291, 8.768, 8.805], [8.755, 1.414, 7.791], [7.027, 8.484, 13.911], [7.537, 8.829, 17.67], [7.944, 3.952, 10.343], [2.046, 2.805, 15.265], [6.91, 10.018, 13.415], [2.096, 7.242, 5.394], [6.136, 8.044, 7.915], [7.091, 1.838, 5.661], [10.112, 0.19, 14.604], [9.135, 4.276, 7.01], [0.604, 6.722, 5.881], [6.324, 7.329, 6.452], [3.176, 3.6, 8.646], [10.196, 8.789, 11.567], [4.491, 8.762, 10.855], [9.421, 4.174, 10.979], [7.843, 4.937, 9.028], [9.776, 2.42, 5.516], [7.879, 8.296, 10.253], [1.301, 8.07, 9.543], [1.421, 3.504, 6.681], [3.222, 7.095, 7.717], [6.79, 4.238, 11.396], [3.409, 7.758, 6.239], [8.639, 8.682, 7.846], [8.758, 0.196, 15.467], [4.869, 7.239, 5.73], [2.1, 9.977, 10.918], [10.0, 7.893, 5.616], [8.78, 8.806, 6.198], [4.248, 0.89, 11.065], [7.026, 10.352, 9.053], [7.768, 2.351, 9.961], [7.354, 5.713, 17.496], [5.166, 2.31, 13.11], [1.724, 3.313, 10.77], [5.224, 0.85, 7.07], [3.758, 9.966, 8.755], [3.79, 2.462, 18.823], [4.049, 4.621, 10.901], [0.204, 5.249, 5.261], [0.657, 6.54, 7.499], [3.651, 10.059, 10.366], [5.748, 2.313, 6.549], [9.306, 0.178, 10.084], [8.99, 2.374, 18.91], [3.695, 5.982, 18.896], [8.002, 2.453, 22.741], [6.276, 1.016, 17.149], [5.157, 4.15, 12.507], [4.914, 0.746, 18.522], [2.201, 5.903, 17.366], [3.474, 0.717, 17.019], [8.26, 9.354, 16.27], [2.752, 5.957, 22.735], [4.834, 7.732, 18.526], [10.444, 2.456, 22.684], [0.971, 4.157, 17.236], [8.004, 5.951, 22.736], [2.745, 9.456, 22.739], [10.397, 7.708, 20.727], [9.148, 7.705, 22.314], [4.064, 7.659, 14.111], [6.561, 9.452, 21.214], [8.957, 9.539, 18.58], [9.149, 0.702, 22.316], [0.755, 5.967, 19.051], [7.675, 4.199, 20.924], [8.276, 7.279, 17.973], [1.054, 2.373, 19.054], [3.896, 0.704, 22.314], [5.148, 0.703, 20.729], [7.677, 0.7, 20.928], [10.138, 0.731, 18.502], [5.148, 7.702, 20.727], [3.896, 7.706, 22.311], [3.898, 4.205, 22.316], [10.194, 7.83, 18.625], [3.825, 9.451, 18.795], [1.022, 0.721, 17.016], [1.312, 5.958, 21.208], [5.984, 7.183, 14.843], [5.822, 5.814, 13.452], [6.562, 5.952, 21.213], [7.676, 7.704, 20.926], [5.148, 4.203, 20.731], [10.399, 0.704, 20.728], [6.478, 9.323, 18.977], [10.444, 5.957, 22.681], [2.354, 2.504, 17.323], [8.943, 1.311, 16.686], [0.998, 9.474, 19.017], [2.426, 7.708, 20.92], [2.427, 0.707, 20.922], [1.933, 5.699, 15.278], [6.561, 2.45, 21.214], [4.827, 4.234, 18.604], [1.309, 9.457, 21.209], [6.309, 4.197, 17.201], [7.446, 2.524, 17.542], [10.44, 9.457, 22.683], [1.312, 2.456, 21.211], [2.75, 2.456, 22.74], [6.276, 2.507, 19.172], [3.383, 4.47, 13.549], [8.613, 4.725, 17.83], [6.074, 8.178, 16.939], [5.186, 9.452, 22.682], [9.149, 4.201, 22.311], [5.192, 2.452, 22.688], [5.194, 5.956, 22.687], [7.997, 9.453, 22.747], [2.426, 4.206, 20.924], [3.416, 7.62, 16.988], [10.232, 4.045, 18.71], [10.398, 4.202, 20.726], [2.334, 9.459, 17.311], [1.526, 0.738, 14.76], [3.483, 4.259, 17.086], [2.166, 7.631, 14.45], [2.878, 0.855, 13.351], [7.509, 0.575, 14.499], [0.142, 2.856, 11.963], [2.075, 9.382, 15.305], [7.883, 10.129, 12.131], [4.079, 7.07, 11.95], [0.7, 4.191, 13.476]]}, "run_times": ["melt and quench of 2 cells with the learned potential PET-MAD, 64 runs (154 atoms): 2,175 to 4,203 s each on 4 vCPUs (AMD EPYC, Intel Xeon).", "r²SCAN relaxation, 128 runs (154 atoms): 75 to 1,168 s each on 16 vCPUs (AMD EPYC, Intel Xeon).", "HSE06 single point, 4 runs (154 atoms): 345 to 671 s each on 16 vCPUs (AMD EPYC, Intel Xeon)."]}